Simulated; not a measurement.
{"series": "Exchange of hydroxide, oxide or water for C₆H₆O₃, to give Hf(IV) with 1 × maltolate, at a net charge of q", "what_changes": "the net charge q, by protons", "about": "These values are gathered from the members' own records, and the series may have further members that aren't given here. A pair of members is compared in the methods that have both. The methods disagree on it if two put it in opposite orders, each by more than any stated margin, and it's otherwise too close to tell if one is within that margin. Signs are counted likewise. A percentage is null where the mean size is within the margin. Agreement between methods doesn't show that they're right.", "quantities": [{"quantity": "log₁₀ K of exchange, with 12 outer waters", "methods_and_checks": ["Single points in def2-TZVPD and SMD water, with any CCSD(T) in a local approximation (DLPNO) and near its basis limit, on B3LYP-D4's structures and vibrations of the lowest forms that a learned potential proposed, at 25 °C. Any CCSD(T) has ωB97M-V's outer waters. All methods share their arrangements, which scatter by about 6 kJ/mol a solute, so small differences between members may be chance. We found too few measured constants of this sort to check it. As a rough guide, this is the check of our binding constants. Against 553 binding constants that were measured, or follow from measured constants, ωB97M-V's values with 12 outer waters were 2.5 powers of ten off on average (50% of their mean size), with a mean error of +1.8."], "members": [{"member": "q = +2", "note": "[Hf(OH)₂(H₂O)₆]²⁺ + C₆H₆O₃ ⇌ [Hf(C₆H₅O₃)(OH)(H₂O)₄]²⁺ + 3 H₂O.", "ωB97M-V": 10.4, "PBE0-D3(BJ)": 14.0, "r²SCAN-D4": 11.2}, {"member": "q = 0", "note": "[Hf(OH)₄(H₂O)₂] + C₆H₆O₃ ⇌ [Hf(C₆H₅O₃)(OH)₃(H₂O)₂] + H₂O.", "ωB97M-V": 8.8, "PBE0-D3(BJ)": 7.8, "r²SCAN-D4": 9.8}, {"member": "q = −2", "note": "[Hf(OH)₆]²⁻ + C₆H₆O₃ ⇌ [Hf(C₆H₅O₃)(OH)₅]²⁻ + H₂O. Its record lists a doubt.", "ωB97M-V": 4.8, "PBE0-D3(BJ)": 5.5, "r²SCAN-D4": 5.5}], "agreement": {"margin": 0.5, "all methods": {"on_each_member's_sign": {"agree": 3, "disagree": 0}, "on_each_pair's_order": {"agree": 3, "disagree": 0}}, "PBE0-D3(BJ) against ωB97M-V": {"on_each_member's_sign": {"agree": 3, "disagree": 0}, "on_each_pair's_order": {"agree": 3, "disagree": 0}, "mean_difference": 1.1, "mean_absolute_difference_as_percent_of_the_mean_size": 22.1, "mean_absolute_difference_in_changes_between_members_as_percent_of_their_mean_size": 82.1}, "r²SCAN-D4 against ωB97M-V": {"on_each_member's_sign": {"agree": 3, "disagree": 0}, "on_each_pair's_order": {"agree": 3, "disagree": 0}, "mean_difference": 0.833, "mean_absolute_difference_as_percent_of_the_mean_size": 10.4, "mean_absolute_difference_in_changes_between_members_as_percent_of_their_mean_size": 5.4}}}, {"quantity": "log₁₀ K of exchange, with no outer waters", "methods_and_checks": ["Single points in def2-TZVPD and SMD water, with any CCSD(T) in a local approximation (DLPNO) and near its basis limit, on B3LYP-D4's structures and vibrations of the lowest forms that a learned potential proposed, at 25 °C. Each species' form was chosen by ωB97M-V, allowing for outer waters, and so needn't be its lowest without them, or in another method. We found too few measured constants of this sort to check it. As a rough guide, this is the check of our binding constants. Against 553 binding constants that were measured, or follow from measured constants, ωB97M-V's values with no outer waters were 9.3 powers of ten off on average (185% of their mean size), with a mean error of +9.3."], "members": [{"member": "q = +2", "note": "[Hf(OH)₂(H₂O)₆]²⁺ + C₆H₆O₃ ⇌ [Hf(C₆H₅O₃)(OH)(H₂O)₄]²⁺ + 3 H₂O.", "ωB97M-V": 11.7, "PBE0-D3(BJ)": 13.2, "r²SCAN-D4": 11.3, "LC-ωPBE-D3(BJ)": 13.1}, {"member": "q = 0", "note": "[Hf(OH)₄(H₂O)₂] + C₆H₆O₃ ⇌ [Hf(C₆H₅O₃)(OH)₃(H₂O)] + 2 H₂O.", "ωB97M-V": 8.9, "PBE0-D3(BJ)": 9.3, "r²SCAN-D4": 9.0, "LC-ωPBE-D3(BJ)": 9.1, "CCSD(T)": 9.1}, {"member": "q = −2", "note": "[Hf(OH)₆]²⁻ + C₆H₆O₃ ⇌ [Hf(C₆H₅O₃)(OH)₅]²⁻ + H₂O. Its record lists a doubt.", "ωB97M-V": 4.0, "PBE0-D3(BJ)": 4.3, "r²SCAN-D4": 4.7, "LC-ωPBE-D3(BJ)": 3.8}], "agreement": {"margin": 0.5, "all methods": {"on_each_member's_sign": {"agree": 3, "disagree": 0}, "on_each_pair's_order": {"agree": 3, "disagree": 0}}, "PBE0-D3(BJ) against ωB97M-V": {"on_each_member's_sign": {"agree": 3, "disagree": 0}, "on_each_pair's_order": {"agree": 3, "disagree": 0}, "mean_difference": 0.733, "mean_absolute_difference_as_percent_of_the_mean_size": 8.9, "mean_absolute_difference_in_changes_between_members_as_percent_of_their_mean_size": 15.6}, "r²SCAN-D4 against ωB97M-V": {"on_each_member's_sign": {"agree": 3, "disagree": 0}, "on_each_pair's_order": {"agree": 3, "disagree": 0}, "mean_difference": 0.133, "mean_absolute_difference_as_percent_of_the_mean_size": 4.9, "mean_absolute_difference_in_changes_between_members_as_percent_of_their_mean_size": 14.3}, "LC-ωPBE-D3(BJ) against ωB97M-V": {"on_each_member's_sign": {"agree": 3, "disagree": 0}, "on_each_pair's_order": {"agree": 3, "disagree": 0}, "mean_difference": 0.467, "mean_absolute_difference_as_percent_of_the_mean_size": 7.3, "mean_absolute_difference_in_changes_between_members_as_percent_of_their_mean_size": 20.8}}}, {"quantity": "the product's shortest bond from the centre to that ligand, in Å", "methods_and_checks": ["B3LYP-D4 in C-PCM water, with no outer waters. Each species' form was chosen by ωB97M-V, allowing for outer waters, and so needn't be its lowest without them, or in another method."], "members": [{"member": "q = +2", "note": "In [Hf(C₆H₅O₃)(OH)(H₂O)₄]²⁺.", "B3LYP-D4": 2.109}, {"member": "q = 0", "note": "In [Hf(C₆H₅O₃)(OH)₃(H₂O)].", "B3LYP-D4": 2.141}, {"member": "q = −2", "note": "In [Hf(C₆H₅O₃)(OH)₅]²⁻.", "B3LYP-D4": 2.167}]}]}